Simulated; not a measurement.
{"formula": "C6H14ClGdN10O7", "space_group": "P-1", "property": "orbital make-up of the electronic states", "method": {"name": "r²SCAN+rVV10, with Löwdin's projections of the states", "program": "our DFT code", "known_error": "In our tests on 61 crystals, our DFT code and VASP agreed within 0.05 eV on a centre and 1 point on a share nine times in ten, but another choice of orbitals often changes a share by 10 to 60% of itself, and typically moves a centre by 0.1 eV, or by 0.3 for an early metal's d and 0.7 for a metal's p."}, "notes": ["Our DFT code projects the states on free atoms' orbitals, made orthogonal by Löwdin's method, and our own script averages over energy, so counts and shares are approximate.", "A shell's centre is the mean energy of the middle 80% of its filled states, over all its element's atoms, and its marks are the means around their 10% and 90% points. Its count includes its share of the bonds, so a formally empty shell has one too.", "r²SCAN puts Gd's filled 4f states about 3 eV too high, and its empty ones too low.", "Energies are from the valence-band top, and states are counted down to −12 eV. A shell may have gaps between its marks, so its centre is a mean and needn't be a level. Weight in a distant band can pull a mark far out, and the centre too.", "The shares of the highest filled and the lowest empty state are means over any states that are degenerate with them. Those within 0.3 eV can differ, since a flatter band nearby can outweigh that state.", "The rest of the states lies in shells that aren't named, such as most elements' outer s, or in no orbital, as between the atoms. Most metals' empty p shells aren't projected on, so their neighbours' counts and shares take in part of that weight.", "The d shell of Gd is wide enough to take in part of the neighbours' states, so its weight in the filled states can be too high.", "These states are calculated without spin–orbit coupling, which would split Gd 4f.", "The remaining notes are on the crystal's structure and ground state.", "The gap in r²SCAN+rVV10 is typically 20 to 30% too narrow, by our tests.", "r²SCAN+rVV10 can choose the wrong magnetic order, or give one to a crystal that really has none."], "caution": "Some of these results are doubtful; see the notes after them.", "values": {"filled_shells": {"Gd 5d": {"electrons_per_atom": 1.1, "centre_eV": -4.2, "lower_mark_eV": -7.7, "upper_mark_eV": -1.5}, "Gd 4f": {"electrons_per_atom": 7.0, "centre_eV": -2.91, "lower_mark_eV": -3.1, "upper_mark_eV": -2.5}, "C 2p": {"electrons_per_atom": 2.2, "centre_eV": -6.1, "lower_mark_eV": -10.1, "upper_mark_eV": -2.4}, "O 2p": {"electrons_per_atom": 4.8, "centre_eV": -3.78, "lower_mark_eV": -7.7, "upper_mark_eV": -1.1}, "N 2p": {"electrons_per_atom": 3.4, "centre_eV": -4.76, "lower_mark_eV": -10.3, "upper_mark_eV": -0.8}, "H 1s": {"electrons_per_atom": 0.5, "centre_eV": -6.7, "lower_mark_eV": -8.8, "upper_mark_eV": -3.6}, "Cl 3p": {"electrons_per_atom": 5.6, "centre_eV": -1.33, "lower_mark_eV": -2.2, "upper_mark_eV": -1.1}}, "shares_within_0.3_eV_of_the_valence_band_top_percent": {"N 2p": 83, "C 2p": 6, "O 2p": 6, "Cl 3p": 1, "H 1s": 1, "the rest": 3}, "shares_within_0.3_eV_of_the_conduction_band_bottom_percent": {"Gd 4f": 83, "N 2p": 11, "C 2p": 2, "O 2p": 1, "Gd 5d": 1, "H 1s": 1, "the rest": 1}, "shares_of_the_highest_filled_state_percent": {"N 2p": 87, "C 2p": 6, "O 2p": 3, "Cl 3p": 1, "the rest": 3}, "shares_of_the_lowest_empty_state_percent": {"Gd 4f": 75, "N 2p": 12, "C 2p": 7, "O 2p": 3, "Gd 5d": 1, "H 1s": 1, "the rest": 2}, "other_spins_edge_below_the_valence_band_top_eV": 0.01, "other_spins_edge_above_the_conduction_band_bottom_eV": 0.17, "top_and_bottom_have_opposite_spins": true}, "structure": {"cell": {"a": 9.019, "b": 10.056, "c": 9.894, "alpha": 61.14, "beta": 76.87, "gamma": 86.73}, "sites": [["Gd", "2i", 0.151, 0.1152, 0.0328], ["C", "2i", 0.0899, 0.2285, 0.7217], ["C", "2i", 0.1067, 0.2723, 0.5486], ["C", "2i", 0.2248, 0.8321, 0.9331], ["C", "2i", 0.2456, 0.5156, 0.9034], ["C", "2i", 0.358, 0.7413, 0.9049], ["C", "2i", 0.3653, 0.4097, 0.4237], ["O", "2i", 0.0094, 0.1093, 0.826], ["O", "2i", 0.0601, 0.099, 0.2906], ["O", "2i", 0.093, 0.7844, 0.9492], ["O", "2i", 0.1618, 0.3059, 0.7566], ["O", "2i", 0.2621, 0.9501, 0.9337], ["O", "2i", 0.3166, 0.9449, 0.2073], ["O", "2i", 0.4156, 0.1924, 0.8993], ["N", "2i", 0.1649, 0.5457, 0.3851], ["N", "2i", 0.2134, 0.585, 0.7588], ["N", "2i", 0.2118, 0.4027, 0.447], ["N", "2i", 0.2262, 0.3677, 0.0079], ["N", "2i", 0.2848, 0.349, 0.1303], ["N", "2i", 0.2862, 0.6337, 0.3266], ["N", "2i", 0.3143, 0.5838, 0.9633], ["N", "2i", 0.336, 0.4761, 0.1063], ["N", "2i", 0.4134, 0.5559, 0.348], ["N", "2i", 0.4504, 0.2889, 0.4726], ["H", "2i", -0.0035, 0.2978, 0.5174], ["H", "2i", 0.0475, 0.9215, 0.6543], ["H", "2i", 0.1222, 0.0632, 0.3693], ["H", "2i", 0.1492, 0.1762, 0.5316], ["H", "2i", 0.1584, 0.5162, 0.7351], ["H", "2i", 0.1843, 0.6944, 0.7164], ["H", "2i", 0.2947, 0.835, 0.247], ["H", "2i", 0.3206, 0.9523, 0.3015], ["H", "2i", 0.4076, 0.7952, 0.7774], ["H", "2i", 0.4086, 0.1876, 0.4934], ["H", "2i", 0.445, 0.7448, 0.9636], ["H", "2i", 0.4501, 0.291, 0.8037], ["H", "2i", 0.4709, 0.1162, 0.8781], ["H", "2i", 0.4357, 0.6888, 0.5715], ["Cl", "2i", 0.2791, 0.9603, 0.522]], "relaxed_in": "r²SCAN+rVV10", "starting_structure": "a measured one from the Crystallography Open Database"}, "ground_state": {"method": "r²SCAN+rVV10", "program": "our DFT code", "energy_above_hull_meV_per_atom": 186, "magnetic_order": "ferromagnetic", "kind_of_order_is_decided_in_this_method": false}, "notes_on_the_results": {"notes": ["What a shell has below the lowest energy that is counted, as in the 2s bands of N, O and F, is left out, so its count can be short. That limit may run through a band here, so the marks and centres of C 2p and N 2p may depend on it.", "The remaining notes are on the crystal's structure and ground state.", "Its volume ends 6% smaller than in the measured structure from which it began. The calculation leaves out thermal and zero-point expansion.", "The magnetic order is undecided, since the lowest states are too close to rank with confidence.", "The gap depends on the order: in r²SCAN+rVV10 and on the same k-points, another state, with opposed spins and no net moment, has a gap that is 0.05 eV wider."]}, "run_times": {"this_property": ["Our DFT code, r²SCAN+rVV10 single point with density of states (78 atoms, 3×3×3 k-mesh, 7×7×7 k-mesh for the density of states, spin-polarised): 9.3 min on 16 vCPUs (AMD EPYC)."]}}